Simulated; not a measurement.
{"formula": "LaGaF", "space_group": "R-3m", "property": "relaxed structure and formation energy", "method": {"name": "r²SCAN", "program": "dft", "known_error": "On oxides and halides in our tests, it missed measured formation enthalpies by 0.07 eV per atom and volumes by 1% on average. Its competing phases and elements may have used any of our builds. Put on one zero, their energies agreed within 0.13 meV per atom in nine of ten, but about one magnetic run in fifty ended in another state."}, "notes": ["A learned potential took the relaxation's first steps, and DFT finished it. No distortion of lower symmetry was looked for, except any that an order of spins or orbitals brings, so the crystal may be unstable against one.", "The hull is built from a list of measured and predicted phases of these elements, in the same method. Most of those were relaxed by a learned potential and then loosely by DFT, which in a few left the potential's cell as it was.", "The formation energy is relative to double hcp La, α-Ga and F₂ molecules.", "Our list of phases has no other structure of this formula, so none was compared."], "caution": "Some of these results are doubtful; see the notes after them.", "values": {"formation_energy_eV_per_atom": -2.39, "energy_above_hull_meV_per_atom": 40, "cohesive_energy_eV_per_atom": 4.94, "band_gap_eV": 0.42, "gap_is_direct": false, "least_direct_gap_eV": 1.02, "density_g_per_cm3": 6.13, "volume_Å3_per_atom": 20.54, "magnetic_order": "none", "dimensions_of_bonding": 3, "is_polar": false, "nearest_neighbours_Å": {"La–F": 2.5, "Ga–Ga": 2.52}, "neighbours": {"La": "4 F (1 at 2.50 and 3 at 2.66 Å) and 3 Ga at 3.07 Å [LaF₄, all to one side, with angles of 66 and 104°]", "Ga": "3 Ga at 2.52 Å and 3 La at 3.07 Å", "F": "4 La (1 at 2.50 and 3 at 2.66 Å) [FLa₄ tetrahedron, angles 104 to 114°]"}, "lowest_mixture_of_other_formulas": [{"formula": "La2Ga3", "space_group": "Cmcm", "share_of_atoms": 0.556, "formation_energy_eV_per_atom": -0.768, "structure_is_from": "Alexandria"}, {"formula": "LaF3", "space_group": "P-3c1", "share_of_atoms": 0.444, "formation_energy_eV_per_atom": -4.508, "structure_is_from": "the Materials Project"}], "energy_above_that_mixture_meV_per_atom": 40}, "structure": {"cell": {"a": 4.206, "c": 24.133}, "sites": [["La", "6c", 0, 0, 0.0923], ["Ga", "6c", 0, 0, 0.3476], ["F", "6c", 0, 0, 0.1959]], "relaxed_in": "r²SCAN", "before_relaxation": {"source": "a calculated one from the Alexandria database", "space_group": "R-3m", "cell": {"a": 4.232, "c": 24.218}, "sites": [["La", "6c", 0, 0, 0.0922], ["Ga", "6c", 0, 0, 0.3481], ["F", "6c", 0, 0, 0.1961]]}}, "notes_on_the_results": {"notes": ["With a gap as narrow as this crystal's, r²SCAN can put the wrong valley lowest, as it does in Ge.", "Through its 4 F, La shares edges with 3 La, and corners with 6 La (La–F–La 104°). That count leaves out Ga.", "No moments survive from a start with parallel spins.", "The band gap is indirect, from a point near k = (0.1, 0.08, 1.44) to the zone-boundary point k = (0, 0.5, 1). The least direct gap lies at a point near k = (0.29, 0, 1.47). Here k is in the reciprocal axes of the conventional cell.", "In r²SCAN, a gap as narrow as this crystal's is often half the real one, or less."]}, "run_times": {"relaxation_and_ground_state": ["The learned potential PET-MAD, first guess at the structure, which DFT may not use (6 atoms): 14 s on 4 vCPUs (AMD EPYC).", "r²SCAN single point, 2 runs (6 atoms): 9 s (392 k-points) and 13 s (100 k-points, spin-polarised) on 4 vCPUs (Intel Xeon).", "r²SCAN relaxation (6 atoms, 196 k-points, 6 steps): 8 s on 4 vCPUs (AMD EPYC).", "r²SCAN single point with band energies, 3 runs (6 atoms, 242 k-points): from 6 s (bands at 52 k-points) to 16 s (bands at 151 k-points) on 4 vCPUs, summing to 33 s.", "Together these used 5.1 vCPU-minutes."]}}